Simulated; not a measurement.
{"formula": "RuPdIn2", "space_group": "P4/mmm", "property": "relaxed structure and formation energy", "method": {"name": "r²SCAN", "program": "dft", "known_error": "On alloys and other crystals with few anions or none in our tests, it missed measured formation enthalpies by 0.05 eV per atom and volumes by 1.5% on average. Its competing phases and elements may have used any of our builds. Put on one zero, their energies agreed within 0.13 meV per atom in nine of ten, but about one magnetic run in fifty ended in another state."}, "notes": ["A learned potential took the relaxation's first steps, and DFT finished it. No distortion of lower symmetry was looked for, except any that an order of spins or orbitals brings, so the crystal may be unstable against one.", "The hull is built from a list of measured and predicted phases of these elements, in the same method. Most of those were relaxed by a learned potential and then loosely by DFT, which in a few left the potential's cell as it was.", "In our tests the cohesive energies of 22 transition metals missed by 0.4 eV per atom on average, and a compound carries its elements' errors in proportion.", "The states at the Fermi level are averaged over about 0.1 eV.", "The formation energy is relative to hcp Ru, fcc Pd (ferromagnetic in r²SCAN, unlike the real metal; the moments lower that metal by about 10 meV per Pd atom) and tetragonal In."], "structure": {"cell": {"a": 3.262, "c": 6.338}, "sites": [["Ru", "1a", 0, 0, 0], ["Pd", "1b", 0, 0, 0.5], ["In", "2h", 0.5, 0.5, 0.242]], "relaxed_in": "r²SCAN", "before_relaxation": {"source": "a calculated one from the Alexandria database", "space_group": "P4/mmm", "cell": {"a": 3.292, "c": 6.392}, "sites": [["Ru", "1a", 0, 0, 0], ["Pd", "1b", 0, 0, 0.5], ["In", "2h", 0.5, 0.5, 0.2425]]}}, "values": {"formation_energy_eV_per_atom": -0.32, "energy_above_hull_meV_per_atom": 68, "cohesive_energy_eV_per_atom": 4.12, "band_gap_eV": 0.0, "states_at_fermi_level_per_eV_per_atom": 0.24, "unenhanced_sommerfeld_coefficient_mJ_per_K2_per_mol_of_atoms": 0.58, "density_g_per_cm3": 10.76, "volume_Å3_per_atom": 16.86, "magnetic_order": "none", "dimensions_of_bonding": 3, "is_polar": false, "nearest_neighbours_Å": {"Ru–In": 2.77, "Pd–In": 2.83}, "neighbours": {"Ru": "8 In at 2.77 Å, 2 Pd at 3.17 Å and 4 Ru at 3.26 Å", "Pd": "8 In at 2.83 Å, 2 Ru at 3.17 Å and 4 Pd at 3.26 Å", "In": "4 Ru at 2.77 Å, 4 Pd at 2.83 Å and 6 In (1 at 3.07, 4 at 3.26 and 1 at 3.27 Å)"}, "lowest_mixture_of_other_formulas": [{"formula": "Pd2In3", "space_group": "P-3m1", "share_of_atoms": 0.625, "formation_energy_eV_per_atom": -0.556, "structure_is_from": "the Materials Project"}, {"formula": "Ru", "share_of_atoms": 0.208}, {"formula": "RuIn3", "space_group": "P4_2/mnm", "share_of_atoms": 0.167, "formation_energy_eV_per_atom": -0.243, "structure_is_from": "the Materials Project"}], "energy_above_that_mixture_meV_per_atom": 68}, "notes_on_the_results": {"notes": ["Another structure of this formula, one built by analogy with a form of RuPdAl₂, in space group Fm-3m, lies 51 meV per atom above the crystal.", "No lower state came from starting with parallel or opposed spins.", "Its electrons could fill whole bands, but these overlap the next by at least 1.66 eV."]}, "run_times": {"relaxation_and_ground_state": ["The learned potential PET-MAD, first guess at the structure, which DFT may not use (4 atoms): 13 s on 4 vCPUs (AMD EPYC).", "r²SCAN single point, 10 runs: from 7 s (4 atoms, 512 k-points, light settings) to 23 s (8 atoms, 256 k-points, spin-polarised, light settings) on 4 vCPUs (Intel Xeon), summing to 2.2 min.", "r²SCAN relaxation (4 atoms, 512 k-points, 5 steps): 11 s on 4 vCPUs (Intel Xeon).", "r²SCAN relaxation (4 atoms, 3,150 k-points, 5 steps): 30 s on 16 vCPUs (Intel Xeon).", "r²SCAN single point with band energies (4 atoms, 648 k-points, bands at 277 k-points): 13 s on 4 vCPUs (Intel Xeon).", "Together these used 19 vCPU-minutes."]}}